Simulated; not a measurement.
{"formula": "SrHf(PO4)2", "space_group": "C2/m", "property": "band gap", "method": {"name": "HSE06, without phonons or spin–orbit coupling, but for the values that name the coupling", "program": "dft"}, "notes": ["The change that spin–orbit coupling makes to the gap is from HSE06 made self-consistent with it.", "Coordinates of k are in the reciprocal axes of the conventional cell."], "structure": {"cell": {"a": 8.315, "b": 5.318, "c": 7.528, "beta": 92.39}, "sites": [["Sr", "2a", 0, 0, 0], ["Hf", "2c", 0, 0, 0.5], ["P", "4i", 0.3636, 0, 0.7277], ["O", "4i", 0.2358, 0, 0.575], ["O", "4i", 0.2985, 0, 0.9111], ["O", "8j", 0.0304, 0.2625, 0.2977]], "relaxed_in": "r²SCAN", "starting_structure": "a calculated one, made by putting other elements into a structure from the Materials Project or the Crystallography Open Database and relaxing it with the learned potential PET-OMat"}, "values": {"band_gap_eV": 6.63, "gap_type": "direct", "valence_top_at": "zone-boundary point k = (1, 0, 0)", "conduction_bottom_at": "zone-boundary point k = (1, 0, 0)", "least_direct_gap_eV": 6.63, "band_gap_with_spin_orbit_eV": 6.62, "least_direct_gap_with_spin_orbit_eV": 6.62}, "ground_state": {"method": "r²SCAN", "program": "dft", "energy_above_hull_meV_per_atom": 9, "band_gap_eV": 5.4, "band_gap_with_spin_orbit_eV": 5.38, "magnetic_order": "none"}, "notes_on_the_results": {"on_the_method": {"known_error": "In our tests on 19 crystals other than halides to which it gave over 6 eV, HSE06 missed the measured gap, mostly an edge of absorption, by 0.65 eV on average, and was usually too narrow."}}, "run_times": {"this_property": ["HSE06 single point with band energies (12 atoms, 36 k-points, bands at 3 k-points): 13 s on 16 vCPUs (AMD EPYC).", "HSE06 single point (12 atoms, 24 k-points): 12 s on 16 vCPUs (AMD EPYC).", "HSE06+SOC single point (12 atoms, 24 k-points): 24 s on 16 vCPUs (AMD EPYC).", "Together these used 13 vCPU-minutes."]}}